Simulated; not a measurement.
{"formula": "CsAlF4", "space_group": "Pnma", "property": "Bader charges", "method": {"name": "r²SCAN, with Bader's analysis of the density", "program": "our DFT code", "known_error": "In our tests on over 100 crystals, our DFT code's and VASP's mean charges of an element differed by 0.01 e in the median, and by about 0.3 e at most, in perchlorates, where our DFT code's match a calculation with all the electrons."}, "notes": ["A Bader charge is not an oxidation state: in a salt it's usually smaller, and in an alloy it also counts how the atoms share the space.", "Our own script averages the atoms' charges, and gives any maximum of the density on a bond between two like atoms of a non-metal or metalloid to those atoms.", "The remaining notes are on the crystal's structure and ground state.", "A real form can lie above another if it is made at high pressure or temperature. DFT can also misrank two forms, as r²SCAN puts rutile above anatase, and hcp Co above bcc.", "The gap of a halide in r²SCAN is typically 25 to 35% too narrow, by our tests."], "structure": {"cell": {"a": 10.624, "b": 6.744, "c": 17.593}, "sites": [["Cs", "4c", 0.0733, 0.25, 0.2247], ["Cs", "4c", 0.1916, 0.25, 0.8177], ["Cs", "4c", 0.3795, 0.25, 0.0431], ["Al", "4a", 0, 0, 0], ["Al", "4c", 0.2402, 0.25, 0.4247], ["Al", "4c", 0.3014, 0.25, 0.6266], ["F", "4c", 0.0605, 0.25, 0.007], ["F", "4c", 0.2229, 0.25, 0.5312], ["F", "4c", 0.2887, 0.25, 0.3285], ["F", "4c", 0.4022, 0.25, 0.7071], ["F", "8d", 0.0867, 0.5616, 0.0836], ["F", "8d", 0.1322, 0.5616, 0.9422], ["F", "8d", 0.1316, 0.0568, 0.4148], ["F", "8d", 0.2092, 0.0529, 0.6594]], "relaxed_in": "r²SCAN", "starting_structure": "a measured one from the Crystallography Open Database"}, "values": {"mean_charges_e": {"Cs": 0.94, "Al": 2.64, "F": -0.9}, "mean_basin_volumes_Å3": {"Cs": 37.2, "Al": 3.0, "F": 15.0}}, "ground_state": {"method": "r²SCAN", "program": "our DFT code", "energy_above_hull_meV_per_atom": 6, "magnetic_order": "none"}, "notes_on_the_results": {"notes": ["The basins leave out 5% of the cell, where the density is under 0.001 electrons per bohr³.", "The remaining notes are on the crystal's structure and ground state.", "The crystal lies 6 meV per atom above another structure of this formula, a measured one (COD 7221224) in space group P-62m."]}, "run_times": {"this_property": ["Our DFT code, r²SCAN single point with Bader charges (72 atoms, 36 k-points): 52 s on 16 vCPUs (Intel Xeon)."]}}